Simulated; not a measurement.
{"formula": "SrZrV2O8", "space_group": "P-3m1", "property": "Seebeck coefficient against doping and temperature", "of": {"carriers": "holes"}, "method": {"name": "Boltzmann equation at a constant relaxation time, on HSE06's bands with spin–orbit coupling, as our own script fitted them to its levels and r²SCAN's", "program": "The DFT code and BoltzTraP2 26.3.1", "known_error": "In our only tests with gaps over 1 eV in r²SCAN, on three oxides and TiCoSb, whose gaps reach 2.2 eV, it fell short of all 14 measured coefficients, typically by a third."}, "notes": ["BoltzTraP2 interpolated the bands from 70 k-points that symmetry leaves distinct, and misses further points near the edges by about 1 meV.", "Each mass is that of one parabolic band with as many holes and the same conductivity or Seebeck coefficient.", "While one sign of carrier conducts, the coefficient depends on how the relaxation time changes with energy, and not on its length. The second set of values has scattering in proportion to the density of states, which in doped crystals missed measurements by more, nearly always falling short, and sometimes had the wrong sign.", "Doping only moves the Fermi level in the static crystal's bands, which is crude at 10²¹ per cm³. Phonon drag and polarons are left out, and whether the crystal can be so doped or so heated isn't calculated.", "The remaining notes are on the crystal's structure and ground state.", "In our tests on thirteen oxides of pentavalent V, the gap in r²SCAN was from 13% narrower than the measured one to 30% wider, and more often wider."], "caution": "Some of these results are doubtful; see the notes after them.", "structure": {"cell": {"a": 5.61, "c": 6.902}, "sites": [["Sr", "1a", 0, 0, 0], ["Zr", "1b", 0, 0, 0.5], ["V", "2d", "1/3", "2/3", 0.2285], ["O", "2d", "1/3", "2/3", 0.9921], ["O", "6i", 0.1637, 0.8363, 0.3062]], "relaxed_in": "r²SCAN", "starting_structure": "a calculated one from the Alexandria database"}, "values": {"net_doping_per_cm3": [1e+18, 1e+19, 1e+20, 1e+21], "seebeck_coefficient_microvolt_per_K": {"300 K": [627, 428, 231, 65], "600 K": [711, 513, 317, 148], "900 K": [781, 583, 387, 206]}, "seebeck_coefficient_with_scattering_by_density_of_states_microvolt_per_K": {"300 K": [611, 413, 217, 17], "600 K": [664, 465, 266, 68], "900 K": [707, 509, 311, 116]}, "seebeck_coefficient_by_axis_microvolt_per_K": {"a": {"300 K": [626, 428, 230, 60], "600 K": [706, 508, 311, 140], "900 K": [774, 576, 379, 198]}, "c": {"300 K": [741, 549, 404, 351], "600 K": [948, 750, 547, 304], "900 K": [914, 715, 515, 299]}}, "conductivity_over_relaxation_time_1e18_per_ohm_m_s": {"300 K": [0.014, 0.14, 1.4, 12], "600 K": [0.012, 0.12, 1.2, 10], "900 K": [0.0098, 0.098, 0.97, 8.7]}, "conductivity_over_relaxation_time_by_axis_1e18_per_ohm_m_s": {"a": {"300 K": [0.021, 0.21, 2.1, 18], "600 K": [0.018, 0.18, 1.8, 15], "900 K": [0.014, 0.14, 1.4, 12]}, "c": {"300 K": [0.00012, 0.0012, 0.012, 0.59], "600 K": [0.00081, 0.0082, 0.088, 1.6], "900 K": [0.0015, 0.016, 0.16, 1.9]}}, "fermi_level_below_the_valence_band_top_eV": {"300 K": [-0.13, -0.07, -0.01, 0.12], "600 K": [-0.31, -0.19, -0.07, 0.08], "900 K": [-0.53, -0.35, -0.17, 0.03]}, "conductivity_mass_in_electron_masses": {"300 K": [2.0, 2.0, 2.0, 2.4], "600 K": [2.3, 2.3, 2.3, 2.7], "900 K": [2.9, 2.9, 2.9, 3.2]}, "seebeck_mass_in_electron_masses": {"300 K": [2.8, 2.8, 2.7, 2.2], "600 K": [2.7, 2.7, 2.7, 3.0], "900 K": [3.1, 3.1, 3.1, 3.4]}, "highest_power_factor_over_relaxation_time_1e10_W_per_m_K2_s": {"300 K": 8.3, "600 K": 23, "900 K": 37}, "doping_at_that_power_factor_per_cm3": {"300 K": 2e+20, "600 K": 1e+21, "900 K": 1e+21}, "seebeck_coefficient_at_that_power_factor_microvolt_per_K": {"300 K": 170, "600 K": 148, "900 K": 206}, "gap_of_these_bands_eV": 4.54}, "ground_state": {"method": "r²SCAN", "program": "dft", "energy_above_hull_meV_per_atom": 18, "magnetic_order": "none"}, "notes_on_the_results": {"notes": ["The bands are r²SCAN's, corrected by a fit to HSE06's own levels at 51 k-points. Near the edges the fit misses a point that is left out of it by about 1 meV, on average.", "The bands have a gap of 4.54 eV, against a gap of 3.42 eV in r²SCAN with spin–orbit coupling.", "Within 0.3 eV of their top, the valence bands have maxima at Γ (one valley) and at A (one valley, 0.24 eV lower). Valleys with a barrier of under 15 meV between them count as one.", "The values without an axis are for grains of all orientations side by side. It can conduct under 5% as well along c as it does at best, so the coefficient there is of little use.", "The highest power factor is sought among the dopings of 10¹⁷ to 10²¹ per cm³ that give the coefficient the carriers' own sign, and leave the Fermi level within 0.5 eV of the gap. At 600 and 900 K it is still rising at one of those limits."]}, "run_times": {"this_property": ["r²SCAN+SOC single point with band energies, 3 runs (12 atoms, 4×4×4 k-mesh): from 11 s (bands at 52 k-points) to 20 s (bands at 38 k-points) on 16 vCPUs (Intel Xeon), summing to 43 s.", "Gaussian-process model of a hybrid's correction to the bands, 3 runs: 1 to 2 s each on 4 vCPUs (Intel Xeon), summing to 5 s.", "HSE06+SOC single point with band energies, 2 runs (12 atoms, 18 k-points, light settings): 2.4 min (bands at 25 k-points) and 4.0 min (bands at 20 k-points) on 16 vCPUs (Intel Xeon).", "BoltzTraP2, band interpolation and Boltzmann transport (12 atoms, 11 bands, 70 irreducible k-points): 5 s on 4 vCPUs (Intel Xeon).", "BoltzTraP2, band interpolation and search for valleys (12 atoms, 11 bands, 70 irreducible k-points): 2 s on 4 vCPUs (Intel Xeon).", "Together these used 1.9 vCPU-hours."]}}